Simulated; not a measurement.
{"material": "amorphous SiO₂/largely crystalline HfO₂ with an oxide layer of 50% Ge and 50% Lu, at 10.9×10¹⁴ cations/cm²", "family": "thinner and thicker dipole layers between amorphous silica and largely crystalline hafnia", "design": {"dopant": "Ge", "codopant": "Lu", "share": 50, "cations": 12}, "added_cations_1e14_per_cm2": {"Ge": 5.44, "Lu": 5.44}, "method": "Learned potentials made this structure. NEP89 quenched the two films, and PET-MAD relaxed them, and then, with every mass set to 25 u, melted the middle of the stack at 5000 K, held it at 3200 K for 4.5 ps, cooled it to 1400 K in 9 ps and then to 100 K, and relaxed it. r²SCAN at 500 eV (PAW, Γ point, dipole correction) then relaxed it for up to 12 steps, towards 0.12 eV/Å. Atoms tagged 0 stayed where the potentials put them, and those tagged 2 moved as one body. The undoped stacks' and crystalline oxides' values were calculated beforehand in the DFT code, with the same PAW files. A threshold shift is the vacuum step of a blank, which is the same stack with a layer of HfO₂, less this stack's. The blank's layer has as many cations as this one. What HSE06 adds to the blank is taken from a blank with eight. No cell was tested for whether bonds still join the silica to the hafnia.", "check_against_measurements": "At this dose the method failed its check. With La, Al and Y, mean shifts from the blank were 0.37 V off, where predicting no shift gives 0.29, though the three came out in the measured order. From the stack with no layer, which wasn't the check's zero, they were 0.20 V off. The measured values were interpolated or scaled from other doses, and the other elements and quantities are unchecked at this one. No measured shift was compared for Ge. No measured shift was compared for Lu.", "limits": "There is no silicon channel, gate metal or fixed charge, and the layer was put at the interface by hand. The potentials have no explicit long-range electrostatics. PET-MAD's energies favour large dipoles more than r²SCAN's do, so it probably exaggerates differences between layers. The slab's free faces can set its gap. The melt's height is fixed by an assumed volume for each oxide, which the added thickness mostly repeats.", "note": "This is one small glass. Its step scatters from glass to glass by 0.6 to 1.2 V, depending on the layer, so only the mean of many is a prediction. A state's shares are as the DFT code divides it among the atoms, and another division would give other shares.", "zero_of_the_shifts": "The blank only adds HfO₂ to HfO₂, which should shift nothing, yet its vacuum step lies 0.41 ± 0.05 V from that of the stack with no layer, for an unknown cause. So the zero of these shifts is unsure by about that much, and those from the blank were mostly more negative than the measured ones. This layer's mean shift is negative from the blank and positive from the stack with no layer, so the calculation doesn't show which way it moves a threshold.", "threshold_shift_of_all_cells_V": {"mean": -0.181, "standard_error": 0.082, "cells": 127, "mean_from_the_stack_with_no_layer": 0.219}, "r2SCAN": {"vacuum_step_hafnia_less_silica_eV": -1.606, "slab_gap_eV": 3.688, "highest_filled_state_shares": {"Si": 0.02, "O": 0.92, "Hf": 0.0, "Ge": 0.0, "Lu": 0.06}, "lowest_empty_state_shares": {"Si": 0.0, "O": 0.39, "Hf": 0.61, "Ge": 0.0, "Lu": 0.0}, "threshold_shift_V": 0.152, "largest_force_left_eV_per_angstrom": 0.1, "dopants": {"Ge": {"effective_coordination_number": 4.05, "oxygen_bond_angstrom": 1.769, "share_of_its_oxygens_on_Si": 0.21, "share_of_its_oxygens_on_Hf": 0.46}, "Lu": {"effective_coordination_number": 5.42, "oxygen_bond_angstrom": 2.206, "share_of_its_oxygens_on_Si": 0.43, "share_of_its_oxygens_on_Hf": 0.36}}, "Si_O_Si_bridges": 42, "oxygens_on_one_Si": 12, "O_O_bonds": 0}, "structure_from_the_learned_potentials": {"cell_angstrom": [10.5, 10.5, 30.0], "elements": "Si O Si O O O O O O Si O O Si O O O Si O O O Si O O O Si O O O O O Si O Si Si Si Si Si Si O O O O O Si Si O O O Si O O Si O Si Si O O Si O Si O O O O Si O O O O O Si O O O O Hf O O O O Hf O O Hf O Hf Hf O O O O O Hf O Hf O Hf O Hf Hf Hf O Hf O Hf O Hf O Hf O O Hf O O Hf O Hf O O O O O O Hf Hf Hf Hf O O O O Hf O O O O O O O O O Hf O O O O O Ge Lu O O Ge Ge O O O Lu O Ge Ge O O O O Lu O Ge O O Lu O O Lu O O O Lu", "tags": "110101100111101110000000111110101111000111001001001010011001101110010001122221121222121211112112111212122211222112112211121112211222222211112212111111111111111111111111111111111", "positions_angstrom": [[1.062, 6.24, 13.171], [8.212, 0.529, 12.071], [9.562, 9.841, 6.315], [0.475, 7.458, 10.283], [8.583, 8.67, 5.707], [0.119, 4.7, 10.742], [10.299, 2.062, 11.455], [3.155, 3.699, 7.87], [9.185, 4.072, 5.61], [2.357, 3.638, 13.476], [3.498, 0.422, 9.663], [0.009, 9.842, 11.711], [7.932, 7.857, 9.471], [2.905, 9.26, 7.603], [3.431, 5.692, 9.746], [5.342, 3.294, 9.447], [2.73, 9.629, 9.185], [1.441, 1.63, 7.306], [7.373, 2.01, 5.79], [2.531, 6.176, 7.32], [7.741, 3.559, 6.241], [5.068, 5.57, 7.6], [2.299, 7.861, 5.379], [6.284, 1.317, 8.061], [9.819, 0.716, 12.276], [1.47, 2.803, 9.594], [9.024, 9.03, 9.69], [3.216, 5.482, 16.336], [6.164, 8.932, 12.885], [8.574, 0.166, 7.332], [6.273, 9.02, 14.501], [7.752, 3.458, 7.897], [3.302, 6.902, 10.84], [6.734, 2.662, 8.963], [7.155, 1.824, 11.847], [6.158, 7.625, 11.919], [7.122, 0.737, 6.805], [2.515, 6.272, 5.702], [0.587, 4.054, 7.325], [10.14, 0.991, 13.833], [3.171, 8.307, 10.091], [5.589, 1.458, 11.766], [2.121, 0.061, 5.402], [1.067, 1.28, 5.737], [10.045, 6.232, 10.848], [4.037, 5.784, 5.225], [10.129, 0.573, 5.402], [1.122, 9.814, 9.403], [3.575, 5.255, 8.154], [0.416, 9.106, 6.827], [7.389, 7.937, 14.969], [7.108, 8.424, 6.406], [10.124, 6.563, 12.473], [5.492, 5.781, 6.039], [1.964, 9.177, 6.276], [6.641, 7.997, 10.447], [4.618, 7.029, 11.88], [1.657, 3.068, 8.042], [7.347, 8.009, 7.965], [0.787, 3.222, 10.994], [8.651, 6.453, 10.02], [6.373, 9.893, 6.246], [2.257, 2.533, 14.589], [2.199, 3.094, 11.886], [0.037, 9.051, 10.284], [0.985, 2.749, 5.028], [1.237, 5.369, 5.154], [7.595, 2.376, 10.331], [6.233, 7.219, 5.773], [6.572, 4.59, 5.713], [0.334, 4.105, 5.725], [6.683, 10.439, 15.182], [1.338, 3.133, 17.247], [2.365, 8.182, 23.152], [0.602, 3.249, 24.967], [4.114, 7.068, 23.439], [5.859, 5.662, 22.953], [0.766, 4.236, 20.648], [5.843, 6.727, 18.964], [7.618, 0.442, 24.904], [6.034, 0.353, 20.898], [4.11, 3.253, 24.965], [0.608, 0.44, 24.91], [4.107, 1.817, 23.44], [7.704, 4.309, 20.738], [0.614, 7.066, 23.445], [9.467, 5.324, 20.681], [7.605, 3.251, 24.963], [3.558, 8.072, 17.297], [9.288, 6.98, 19.517], [0.505, 9.624, 21.118], [1.056, 4.66, 13.543], [9.356, 4.401, 24.54], [4.182, 4.185, 21.111], [5.941, 5.45, 20.794], [2.352, 0.405, 22.955], [9.29, 0.349, 20.854], [2.991, 4.478, 18.946], [7.666, 3.071, 18.847], [2.355, 4.4, 24.54], [2.199, 0.437, 20.86], [5.857, 2.933, 23.145], [0.574, 8.127, 19.789], [4.106, 5.692, 24.906], [0.603, 1.815, 23.438], [4.12, 8.5, 24.967], [7.491, 8.196, 19.544], [0.668, 6.734, 21.321], [5.858, 4.402, 24.534], [7.613, 8.501, 24.965], [5.864, 8.185, 23.144], [4.004, 7.937, 19.324], [2.121, 6.825, 19.21], [9.356, 5.661, 22.959], [2.412, 5.408, 20.753], [7.633, 4.47, 17.201], [9.366, 9.653, 24.536], [9.367, 8.183, 23.152], [8.63, 5.295, 14.72], [9.488, 0.002, 16.125], [7.684, 9.55, 21.004], [0.618, 8.498, 24.972], [10.453, 5.651, 16.75], [4.282, 2.832, 19.585], [0.469, 2.644, 19.15], [7.609, 1.817, 23.434], [5.866, 9.65, 24.535], [7.37, 6.879, 21.241], [4.152, 1.284, 21.258], [5.861, 0.408, 22.953], [7.604, 5.694, 24.912], [7.613, 7.068, 23.439], [4.11, 0.442, 24.908], [2.355, 2.929, 23.155], [9.362, 0.408, 22.949], [2.35, 5.657, 22.957], [0.568, 8.531, 17.704], [5.997, 1.648, 19.366], [4.099, 6.806, 21.114], [5.443, 9.166, 19.958], [0.608, 5.69, 24.917], [2.365, 9.651, 24.54], [7.64, 1.542, 21.404], [9.356, 2.935, 23.147], [0.507, 1.63, 21.187], [9.589, 2.939, 15.863], [4.387, 3.206, 17.305], [10.09, 10.016, 17.636], [4.066, 2.141, 10.606], [7.124, 9.298, 17.834], [7.275, 1.75, 17.047], [6.492, 0.2, 17.04], [7.287, 6.273, 14.37], [2.629, 9.315, 19.809], [3.715, 4.479, 13.492], [2.451, 1.952, 19.528], [0.922, 1.38, 15.7], [9.497, 4.094, 18.944], [9.198, 4.588, 16.257], [3.728, 9.514, 16.268], [4.726, 8.643, 14.984], [4.734, 0.169, 17.121], [5.783, 5.796, 15.164], [9.342, 9.493, 19.185], [5.581, 5.146, 17.237], [9.122, 1.674, 19.306], [2.826, 3.984, 17.206], [2.251, 6.521, 12.042], [2.24, 10.107, 15.73], [1.511, 6.968, 16.661], [1.691, 7.017, 14.463], [7.001, 6.434, 12.643], [8.274, 1.592, 14.85], [7.497, 2.648, 13.201], [5.869, 4.164, 19.143], [0.69, 0.816, 18.036], [3.896, 6.341, 14.22]]}, "structure_after_r2SCAN": {"cell_angstrom": [10.5, 10.5, 30.0], "elements": "Si O Si O O O O O O Si O O Si O O O Si O O O Si O O O Si O O O O O Si O Si Si Si Si Si Si O O O O O Si Si O O O Si O O Si O Si Si O O Si O Si O O O O Si O O O O O Si O O O O Hf O O O O Hf O O Hf O Hf Hf O O O O O Hf O Hf O Hf O Hf Hf Hf O Hf O Hf O Hf O Hf O O Hf O O Hf O Hf O O O O O O Hf Hf Hf Hf O O O O Hf O O O O O O O O O Hf O O O O O Ge Lu O O Ge Ge O O O Lu O Ge Ge O O O O Lu O Ge O O Lu O O Lu O O O Lu", "tags": "110101100111101110000000111110101111000111001001001010011001101110010001122221121222121211112112111212122211222112112211121112211222222211112212111111111111111111111111111111111", "positions_angstrom": [[0.989, 6.326, 13.085], [8.085, 0.533, 12.076], [9.562, 9.841, 6.315], [0.429, 7.425, 10.199], [8.583, 8.67, 5.707], [0.023, 4.667, 10.734], [10.126, 1.958, 11.153], [3.155, 3.699, 7.87], [9.185, 4.072, 5.61], [2.264, 3.706, 13.416], [3.433, 0.471, 9.631], [-0.089, 9.796, 11.676], [7.897, 7.865, 9.455], [2.905, 9.26, 7.603], [3.407, 5.69, 9.734], [5.313, 3.319, 9.402], [2.695, 9.656, 9.167], [1.441, 1.63, 7.306], [7.373, 2.01, 5.79], [2.531, 6.176, 7.32], [7.741, 3.559, 6.241], [5.068, 5.57, 7.6], [2.299, 7.861, 5.379], [6.284, 1.317, 8.061], [9.709, 0.702, 12.131], [1.524, 2.882, 9.617], [8.992, 9.032, 9.659], [3.102, 5.258, 15.94], [6.103, 8.98, 12.774], [8.574, 0.166, 7.332], [6.091, 9.011, 14.396], [7.752, 3.458, 7.897], [3.269, 6.928, 10.782], [6.703, 2.671, 8.935], [7.033, 1.834, 11.782], [6.107, 7.674, 11.829], [7.122, 0.737, 6.805], [2.515, 6.272, 5.702], [0.587, 4.054, 7.325], [10.095, 1.126, 13.624], [3.145, 8.34, 10.064], [5.482, 1.432, 11.672], [2.121, 0.061, 5.402], [1.067, 1.28, 5.737], [9.977, 6.219, 10.787], [4.037, 5.784, 5.225], [10.129, 0.573, 5.402], [1.087, 9.818, 9.392], [3.575, 5.255, 8.154], [0.416, 9.106, 6.827], [7.197, 7.927, 14.902], [7.108, 8.424, 6.406], [10.054, 6.611, 12.393], [5.492, 5.781, 6.039], [1.964, 9.177, 6.276], [6.574, 8.052, 10.362], [4.58, 7.042, 11.809], [1.657, 3.068, 8.042], [7.347, 8.009, 7.965], [0.641, 3.162, 10.944], [8.586, 6.447, 9.975], [6.373, 9.893, 6.246], [2.235, 2.812, 14.77], [1.906, 2.914, 12.006], [0.002, 9.023, 10.241], [0.985, 2.749, 5.028], [1.237, 5.369, 5.154], [7.538, 2.37, 10.302], [6.233, 7.219, 5.773], [6.572, 4.59, 5.713], [0.334, 4.105, 5.725], [6.365, 10.435, 15.081], [1.109, 2.913, 16.998], [2.081, 7.908, 22.711], [0.318, 2.974, 24.526], [3.83, 6.794, 22.998], [5.576, 5.388, 22.512], [0.526, 4.0, 20.256], [5.553, 6.463, 18.557], [7.334, 0.168, 24.463], [5.751, 0.072, 20.474], [3.826, 2.978, 24.524], [0.325, 0.165, 24.469], [3.824, 1.543, 22.999], [7.463, 4.103, 20.356], [0.33, 6.791, 23.004], [9.218, 5.126, 20.278], [7.322, 2.977, 24.522], [3.296, 7.943, 16.933], [9.006, 6.765, 19.106], [0.217, 9.395, 20.694], [1.012, 4.757, 13.51], [9.073, 4.127, 24.099], [3.911, 3.901, 20.671], [5.672, 5.187, 20.381], [2.069, 0.131, 22.514], [9.01, 0.117, 20.41], [2.838, 4.255, 18.438], [7.474, 2.912, 18.469], [2.072, 4.126, 24.099], [1.928, 0.192, 20.428], [5.574, 2.659, 22.704], [0.304, 7.9, 19.386], [3.823, 5.418, 24.465], [0.32, 1.541, 22.997], [3.837, 8.226, 24.526], [7.211, 7.975, 19.137], [0.391, 6.494, 20.883], [5.575, 4.128, 24.093], [7.33, 8.227, 24.524], [5.581, 7.911, 22.702], [3.744, 7.688, 18.94], [1.866, 6.58, 18.78], [9.073, 5.387, 22.518], [2.201, 5.109, 20.27], [7.408, 4.399, 16.912], [9.083, 9.379, 24.095], [9.084, 7.909, 22.711], [8.54, 5.316, 14.53], [9.304, -0.128, 15.755], [7.428, 9.305, 20.604], [0.335, 8.224, 24.531], [10.308, 5.436, 16.542], [4.001, 2.58, 19.084], [0.222, 2.436, 18.798], [7.326, 1.543, 22.993], [5.583, 9.376, 24.094], [7.087, 6.635, 20.826], [3.899, 1.019, 20.814], [5.578, 0.134, 22.512], [7.321, 5.42, 24.471], [7.33, 6.794, 22.998], [3.827, 0.168, 24.468], [2.071, 2.655, 22.714], [9.079, 0.134, 22.508], [2.067, 5.383, 22.516], [0.341, 8.311, 17.3], [5.697, 1.229, 18.788], [3.816, 6.526, 20.704], [5.154, 8.842, 19.685], [0.324, 5.416, 24.476], [2.082, 9.376, 24.1], [7.326, 1.311, 20.934], [9.072, 2.661, 22.706], [0.229, 1.383, 20.785], [9.348, 2.813, 15.667], [4.186, 2.895, 16.884], [9.862, 9.781, 17.244], [3.975, 2.214, 10.56], [6.755, 9.276, 17.622], [7.03, 1.723, 16.733], [6.075, 0.27, 17.005], [7.181, 6.287, 14.235], [2.36, 9.041, 19.449], [3.655, 4.43, 13.174], [2.18, 1.743, 19.166], [0.692, 1.269, 15.484], [9.266, 3.905, 18.565], [8.994, 4.472, 16.034], [3.445, 9.408, 15.931], [4.522, 8.557, 14.72], [4.325, 0.054, 16.907], [5.654, 5.745, 14.92], [9.068, 9.25, 18.759], [5.29, 4.91, 16.897], [8.873, 1.465, 18.892], [2.624, 3.62, 16.536], [2.202, 6.551, 11.967], [2.053, 10.121, 15.298], [1.396, 6.679, 16.481], [1.625, 7.11, 14.344], [6.99, 6.498, 12.506], [8.031, 1.46, 14.664], [7.323, 2.698, 13.108], [5.639, 3.85, 18.775], [0.472, 0.543, 17.745], [3.796, 6.33, 13.99]]}, "run_times": ["melt and quench of 2 cells with the learned potential PET-MAD, 64 runs (177 atoms): 4,263 to 6,006 s each on 4 vCPUs (AMD EPYC).", "r²SCAN relaxation, 127 runs (177 atoms): 154 to 1,325 s each on 16 vCPUs (AMD EPYC, Intel Xeon).", "HSE06 single point, 4 runs (177 atoms): 616 to 988 s each on 16 vCPUs (AMD EPYC, Intel Xeon).", "r²SCAN relaxation (177 atoms): 655 s on 16 vCPUs (Intel Xeon)."]}